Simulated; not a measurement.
{"material": "amorphous Sb₄₈Ge₁₆Te₃₆", "nominal_atomic_percent": {"Ge": 16.0, "Sb": 48.0, "Te": 36.0}, "how_its_cells_were_made": "A learned potential (a NEP) cooled 6 melts of about 100 atoms (starting temperature 1200 K) at 0.7 to 6.3 K/ps, under 0.3 GPa, and another, PET-MAD, annealed them. VASP, in r²SCAN+rVV10 without spin, then relaxed each glass's atoms and volume at 0 K. The melts were cooled under a load, which was chosen to bring six trial glasses near their measured densities. So fast a quench leaves more disorder than a real glass has, and the composition may really crystallise or unmix.", "cell": "Number 5 of 6. One cell's values scatter about the glass's.", "atoms_in_the_cell": {"Ge": 16, "Sb": 48, "Te": 36}, "structure": {"method": "A learned potential's quench, last relaxed in r²SCAN+rVV10 by our DFT code.", "cubic_cell_side_angstrom": 14.91, "positions_angstrom": {"Ge": [[4.73, 5.1, 5.13], [5.23, 0.1, 11.49], [0.65, 8.93, 12.91], [12.47, 0.66, 11.71], [0.97, 14.79, 4.86], [6.72, 2.19, 4.12], [10.16, 14.36, 14.9], [5.15, 10.47, 11.09], [9.01, 13.62, 11.33], [12.52, 0.41, 2.77], [11.39, 9.48, 8.37], [11.35, 13.98, 7.96], [2.47, 12.77, 4.76], [13.44, 14.73, 4.97], [0.71, 3.79, 14.53], [13.27, 5.82, 8.32]], "Sb": [[5.16, 8.92, 4.59], [14.01, 9.85, 9.1], [9.9, 2.11, 0.32], [9.6, 8.31, 6.67], [11.31, 6.47, 5.17], [6.66, 5.0, 0.13], [7.66, 1.5, 7.72], [6.28, 12.33, 4.23], [6.84, 6.75, 5.66], [12.76, 11.53, 11.2], [7.39, 14.73, 2.87], [6.38, 11.74, 14.56], [14.31, 1.95, 8.49], [8.1, 12.07, 6.56], [10.87, 2.51, 3.07], [11.7, 9.8, 14.71], [10.53, 8.09, 10.56], [5.3, 1.11, 6.06], [3.72, 12.25, 2.42], [12.47, 12.49, 5.98], [9.32, 8.15, 14.24], [1.85, 8.36, 10.52], [13.24, 3.97, 2.25], [3.34, 6.34, 14.3], [14.38, 11.57, 0.88], [4.34, 3.73, 11.73], [5.95, 6.97, 8.44], [14.29, 7.44, 2.05], [11.04, 4.55, 7.36], [1.65, 1.89, 3.28], [3.86, 3.35, 7.05], [6.97, 2.12, 0.1], [14.91, 3.85, 4.66], [2.56, 11.09, 9.89], [8.47, 8.25, 2.16], [13.53, 7.55, 14.13], [10.68, 3.95, 13.08], [3.78, 10.19, 7.44], [6.83, 2.26, 12.13], [14.52, 1.46, 1.27], [1.72, 0.51, 12.59], [3.26, 1.49, 10.3], [7.76, 14.12, 13.75], [12.91, 2.27, 5.98], [2.92, 7.06, 4.82], [8.65, 5.31, 2.16], [14.83, 12.11, 7.55], [1.3, 9.6, 2.03]], "Te": [[9.24, 5.98, 9.19], [12.11, 9.46, 2.57], [5.82, 3.91, 9.01], [8.02, 11.45, 1.95], [12.91, 6.65, 10.84], [5.65, 8.07, 1.88], [1.56, 0.51, 7.37], [2.75, 9.17, 14.52], [6.78, 13.72, 9.76], [13.79, 2.81, 12.1], [13.74, 7.45, 6.26], [9.31, 14.61, 6.03], [8.09, 5.16, 12.55], [4.27, 12.92, 6.73], [0.61, 4.5, 8.53], [7.8, 10.22, 12.67], [3.07, 2.38, 14.27], [0.29, 11.55, 12.96], [10.23, 11.77, 9.18], [6.43, 9.93, 8.67], [12.45, 13.97, 13.74], [1.15, 10.56, 5.42], [10.07, 1.33, 10.96], [1.41, 13.62, 1.27], [11.0, 13.27, 2.22], [13.91, 13.91, 10.12], [8.34, 3.55, 5.74], [5.1, 3.82, 2.87], [4.53, 7.82, 11.54], [1.3, 5.57, 12.49], [3.11, 7.01, 7.66], [3.67, 13.31, 12.77], [10.91, 5.78, 0.47], [1.83, 5.5, 1.68], [9.81, 10.55, 4.92], [4.86, 14.77, 1.65]]}}, "density": {"method": "The volume that VASP's r²SCAN+rVV10 gave after the learned potential's quench.", "known_error": "It was about 4% under the measured density in 32 chalcogenide glasses and films.", "g_per_cm3": 5.81}, "thermal_conductivity": {"method": "Calculated by the harmonic theory of Allen and Feldman, in r²SCAN+rVV10 without spin, by our plane-wave PAW DFT code. That relaxed the cell's atoms again at its volume, to 0.003 eV/Å, and found its force constants by perturbation theory, at 300 eV and Γ. They were interpolated to 4×4×4 wavevectors. The long-ranged forces of the Born charges are left out in this cell, and the levels there are smeared by 0.05 eV. A mode's diffusivity sums its couplings to the others by the heat flux, and we gave that sum's delta function a Gaussian's standard deviation of 0.29 meV, which is four spacings of the lower half of the modes. The modes have Bose–Einstein statistics, and the structure is frozen at every temperature. Anharmonicity, the long free paths of sound waves, any electrons' heat and a film's interfaces are left out.", "known_error": "It usually reads low, and it failed its check on changes. For about 35 chalcogenide glasses and films at room temperature, it gave a median of about 0.75 of the measured value, and 0.6 to 1.15 for eight in ten. Most bulk selenides read about 0.7, as did Ge₂Sb₂Te₅, the best-measured film, while one laboratory's films and two Te-rich glasses mostly read high. It followed the changes among bulk Ge–Ga–Se glasses, but among like tellurides it did worse than assuming none. Other temperatures are unchecked, and many such glasses soften or crystallise below 600 K.", "at_300_k_w_per_m_k": 0.144, "along_x_y_and_z_at_300_k_w_per_m_k": [0.144, 0.158, 0.128], "by_temperature_w_per_m_k": {"100 K": 0.135, "150 K": 0.14, "200 K": 0.142, "250 K": 0.143, "300 K": 0.144, "400 K": 0.144, "500 K": 0.144, "600 K": 0.145}, "notes_on_the_results": {"cautions": ["Its response to a field was very uneven, or off by over 10% by the program's estimate, so it was run again without the field."]}}, "notes_on_the_results": {"remarks": ["3 of the 6 melts showed Bragg peaks at first, and ended amorphous only when cooled again, faster."]}, "run_times": ["r²SCAN+rVV10 relaxation, perturbation theory with a field and Allen–Feldman sums in our DFT code (100 atoms): 3,136 s on 16 vCPUs (AMD EPYC).", "r²SCAN+rVV10 relaxation, perturbation theory and Allen–Feldman sums in our DFT code (100 atoms): 2,747 s on 16 vCPUs (AMD EPYC)."]}